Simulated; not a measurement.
{"property": "migration barrier of a dopant or an impurity", "host": "Ir", "host_structure": "fcc", "guest": "O", "defect": "interstitial O", "definition": "The highest point of the lowest path that was found on which the guest can travel without end in at least one direction, counted from the defect's lowest form (a form is a relaxed local minimum). As for diffusion in equilibrium, the path needn't pass through that form, though a guest that starts there has to get out of it first. The guest may take a host atom's site while that atom stays beside it (within 3.3 Å for the lowest form, unless the path has a lower one, and about 4.7 Å on the way). It leaves out the energy to form the defect, and any trapping at others.", "method": "Plane-wave PAW DFT in our DFT code, on the host's r²SCAN lattice, with the supercell fixed and all atoms free. Forms were relaxed from many starts and joined by climbing-image elastic bands, in r²SCAN at 420 eV, in 108 sites with 2×2×2 k-points. In all it took 15 relaxations and 17 bands in r²SCAN. r²SCAN's barrier is from single points on the deciding structures, at 520 eV with 4×4×4 k-points. It has no spin polarisation. There is no zero-point, thermal, spin–orbit or added dispersion term.", "known_errors": "r²SCAN missed 13 measured barriers of H, C, N and O in elemental metals by 0.18 eV on average (at worst 0.60 too high). No compound was checked. The search can miss a lower form or path. A second one, with other random starts and twice the effort, moved 3 of 97 barriers by over 0.1 eV. VASP, on the same structures, came within 0.02 eV of 18 r²SCAN barriers of closed-shell defects in hosts with a gap, on average, and 0.11 at worst.", "migration_barrier_eV": {"r2SCAN": 2.55}, "r2SCAN_barrier_is_for_travel": "in all three dimensions", "directions": {"about": "These are r²SCAN's as relaxed, and those by extent count from form A. Directions and planes are in the conventional cell, and stand for their equivalents, which together may span more dimensions than one path does. All but the lowest had a lighter search, and so are upper bounds.", "r2SCAN_barriers_by_extent_of_travel_eV": {"in all three dimensions": 2.58}}, "path": {"about": "Structures and energies here are r²SCAN's as relaxed, before the final single points, and energies count from form A. A letter stands for all of a form's copies by symmetry, and a hop may be taken either way. Up to five of the lowest forms are listed, with those on the path. Other atoms than those named may lie well off their sites.", "forms": {"A": {"r2SCAN_energy_eV": 0.0, "is": "O between the sites. Nearest to the guest are 4 Ir at 1.94 Å."}, "B": {"r2SCAN_energy_eV": 2.55, "is": "O between the sites. Nearest to the guest are 4 Ir at 1.90 to 2.09 Å."}}, "hops": [{"hop": 1, "between": ["A", "A"], "largest_moves": "O by 1.9 Å", "r2SCAN_energies_along_it_eV": [0.0, 0.59, 2.21, 2.58, 2.57, 2.37, 0.95, 0.0], "is_the_highest": true}], "a_sequence_of_hops_that_repeats": [1], "at_the_highest_saddle": "Nearest to the guest are 3 Ir at 1.90 to 1.94 Å."}, "r2SCAN_as_relaxed_by_sites_in_the_supercell_eV": {"108": 2.58}, "structures": {"about": "The cells are the host's r²SCAN ones. The atoms are those within 4.5 Å of the guest, in Å from it, as r²SCAN relaxed them. The saddle needn't lie beside the lowest form.", "space_group": "Fm-3m (225)", "conventional_cell_ang": [[3.844, 0.0, 0.0], [0.0, 3.844, 0.0], [0.0, 0.0, 3.844]], "supercell_ang": [[0.0, 0.0, 11.533], [11.533, 0.0, 0.0], [0.0, 11.533, 0.0]], "lowest_form": ["O 0.00 0.00 0.00", "Ir -1.12 -1.12 -1.12", "Ir 1.12 -1.12 1.12", "Ir -1.12 1.12 1.12", "Ir 1.12 1.12 -1.12", "Ir -0.96 -2.89 0.96", "Ir 0.96 -2.89 -0.96", "Ir 2.89 -0.96 -0.96", "Ir 0.96 -0.96 -2.89", "Ir -0.96 -0.96 2.89", "Ir -2.89 -0.96 0.96", "Ir -0.96 0.96 -2.89", "Ir 2.89 0.96 0.96", "Ir -2.89 0.96 -0.96", "Ir 0.96 0.96 2.89", "Ir -0.96 2.89 -0.96", "Ir 0.96 2.89 0.96", "Ir 0.96 -2.92 2.92", "Ir 2.92 -2.92 0.96", "Ir -0.96 -2.92 -2.92", "Ir -2.92 -2.92 -0.96", "Ir 2.92 0.97 -2.92", "Ir 2.92 -0.96 2.92", "Ir -2.92 -0.96 -2.92", "Ir -2.92 0.96 2.92", "Ir 2.92 2.92 -0.96", "Ir 0.96 2.92 -2.92", "Ir -0.96 2.92 2.92", "Ir -2.92 2.92 0.96"], "highest_saddle": ["O 0.00 0.00 0.00", "Ir -1.82 -0.32 -0.44", "Ir 0.44 -0.32 1.82", "Ir 0.47 1.83 -0.47", "Ir 0.44 -2.29 -0.44", "Ir 0.43 -0.29 -2.43", "Ir 2.43 -0.29 -0.43", "Ir -1.55 1.66 1.56", "Ir -1.52 -2.19 1.52", "Ir -1.53 1.64 -2.31", "Ir 2.31 1.64 1.53", "Ir -1.53 -2.20 -2.32", "Ir 2.32 -2.20 1.54", "Ir 2.34 1.66 -2.34", "Ir -3.49 -0.28 1.56", "Ir -1.56 -0.28 3.49", "Ir -3.49 1.67 -0.39", "Ir 0.39 1.67 3.49", "Ir -1.54 3.58 -0.39", "Ir 0.39 3.58 1.54", "Ir 2.33 -2.21 -2.33", "Ir -3.50 -2.24 -0.39", "Ir 0.39 -2.24 3.50", "Ir -3.50 -0.28 -2.36", "Ir 2.36 -0.28 3.50", "Ir 0.39 3.60 -2.34", "Ir 2.34 3.60 -0.39", "Ir -1.53 -4.13 -0.39", "Ir 0.39 -4.13 1.53"]}, "warnings_in_any_run_including_those_set_aside": {"cutoff_below_recommended": "The cutoff of 420 eV is below the recommended 500 eV.", "neb_electronic_states": "The barrier may be based on energies from two different electronic states.", "neb_end_point": "The first end point is at least 2.533 eV higher than another geometry on the same side of the energy maximum, so the barrier from this end point is underestimated."}, "run_times": ["a stretch of the search, which is many r²SCAN relaxations and elastic bands, in our DFT code, 4 runs (109 atoms): 4,132 to 6,846 s each on 16 vCPUs (AMD EPYC).", "r²SCAN single point, at the higher cutoff and on the finer mesh, in our DFT code, 2 runs (109 atoms): 364 to 365 s each on 16 vCPUs (AMD EPYC)."]}